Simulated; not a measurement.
{"formula": "C2H6AlBr3Te", "space_group": "Pbcm", "property": "spin–orbit splittings at the band edges", "method": {"name": "r²SCAN with spin–orbit coupling", "program": "dft", "known_error": "In our tests on 11 semiconductors with no atom heavier than tellurium, r²SCAN's split-off energies were typically 5% under the measured ones (in Carrier and Wei, arXiv:cond-mat/0403409), while its gaps are usually too narrow, and its spin splittings have had only one test against measurement (Sakano et al., arXiv:1205.3005)."}, "notes": ["The bands, and so the gap, were made self-consistent with spin–orbit coupling, with no atom moved.", "The crystal has an inversion, which with time reversal keeps every level twofold, so no band's spins are split.", "Coordinates of k are in the reciprocal axes of the conventional cell.", "The remaining notes are on the crystal's structure and ground state.", "In a crystal of molecules, the gap in r²SCAN+rVV10 was typically 35 to 45% narrower than by G₀W₀ in our tests."], "values": {"r²SCAN_gap_without_the_coupling_eV": 3.98, "r²SCAN_gap_with_the_coupling_eV": 3.95, "valence_top_at": "zone-boundary point k = (0.5, 0, 0)", "conduction_bottom_at": "near k = (0, 0, 0.42)", "valence_spin_splitting_meV": 0, "valence_spin_splitting_coefficient_α_eV_Å": 0, "conduction_spin_splitting_meV": 0, "conduction_spin_splitting_coefficient_α_eV_Å": 0}, "structure": {"cell": {"a": 6.525, "b": 13.326, "c": 10.545}, "sites": [["Al", "4d", 0.0405, 0.0536, 0.25], ["C", "8e", 0.3461, 0.6464, 0.6046], ["H", "8e", 0.2685, 0.6434, 0.5135], ["H", "8e", 0.4311, 0.7161, 0.6161], ["H", "8e", 0.4442, 0.5813, 0.6173], ["Te", "4d", 0.1181, 0.8547, 0.25], ["Br", "4d", 0.3097, 0.5721, 0.25], ["Br", "8e", 0.1822, 0.1179, 0.0677]], "relaxed_in": "r²SCAN+rVV10", "starting_structure": "a measured one from the Crystallography Open Database"}, "ground_state": {"method": "r²SCAN+rVV10", "program": "dft", "energy_above_hull_meV_per_atom": 56, "magnetic_order": "none"}, "notes_on_the_results": {"notes": ["Without the coupling, neither edge is a threefold level that lies clear of the other bands, so no split-off energy is given."]}, "run_times": {"this_property": ["r²SCAN single point (52 atoms, 12 k-points): 44 s on 4 vCPUs (Intel Xeon).", "r²SCAN single point (52 atoms, 54 k-points): 34 s on 16 vCPUs (Intel Xeon).", "r²SCAN single point with band energies, 3 runs (52 atoms, 12 k-points): from 9 s (bands at 7 k-points) to 35 s (bands at 41 k-points) on 16 vCPUs, summing to 66 s.", "r²SCAN+SOC single point with band energies (52 atoms, 12 k-points, with a search for the band edges over many further k-points): 17 s on 16 vCPUs (AMD EPYC).", "Together these used 34 vCPU-minutes."]}}